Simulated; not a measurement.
{"formula": "Ba4N12Te", "space_group": "R-3", "property": "optical response and colour of a metal", "method": {"name": "r²SCAN", "program": "dft", "known_error": "In our tests on 21 metals, its reflectance near 633 nm missed the measured one by 4 percentage points in the median, but by 19 to 28 in copper, TiN and AuAl₂, and in an earlier test by 38 in VN."}, "notes": ["The spectrum is that of independent particles, without local fields or spin–orbit coupling. The free electrons' damping isn't calculated, but taken as 0.1 eV. The transitions between bands are smeared by 0.1 eV, and their lifetimes, which would smooth peaks and dips, are left out.", "A reflectance is a flat surface's at normal incidence, and the colour is that of its mirror reflection in daylight. They and ε are means over polarisations. The film is free-standing and has that mean ε, and the sunlight is AM1.5G. The sphere is far smaller than the wavelength, and a value for a range is a mean over photon energy. The dip is the lowest clear local minimum from 390 to 750 nm, and its place is only rough.", "The lowest plasmon is taken as the first energy at which ε₁ rises through zero with an ε₂ under 2, or under 5 if that zero is sharp. The strongest peak of energy loss can lie far higher."], "structure": {"cell": {"a": 11.637, "c": 8.675}, "sites": [["Ba", "3a", 0, 0, 0], ["Ba", "9e", 0.5, 0, 0], ["N", "18f", 0.0305, 0.2575, 0.912], ["N", "18f", 0.0497, 0.4502, 0.7043], ["Te", "3b", 0, 0, 0.5]], "relaxed_in": "r²SCAN", "starting_structure": "a calculated one from the Alexandria database"}, "values": {"unscreened_plasma_energy_of_free_electrons_eV": 1.19, "least_unscreened_plasma_energy_over_polarisations_eV": 1.06, "polarisation_of_plasmon_and_onset": "along c", "lowest_plasmon_eV": 1.31, "interband_onset_eV": null, "width_of_clear_window_above_plasmon_eV": 0.0, "reflectance_percent": {"450 nm": 13, "550 nm": 23, "633 nm": 29, "650 nm": 29}, "permittivity_at_633_nm": {"ε1": 0.73, "ε2": 4.2}, "dip_in_reflectance": {"wavelength_nm": 410, "reflectance_percent": 6}, "interband_ε2": {"0.5 eV": 25, "0.75 eV": 16, "1 eV": 11, "1.25 eV": 7.0, "1.5 eV": 4.2, "2 eV": 3.9, "3 eV": 1.3, "5 eV": 2.6}, "colour_CIELAB": {"L*": 56, "a*": -2, "b*": 20, "C*": 20}, "sunlight_absorbed_by_an_opaque_piece_percent": 68, "daylight_through_a_10_nm_film_percent": 68, "width_of_hyperbolic_range_eV": 0.0, "absorption_of_a_small_sphere_in_water_um2_per_um3": {"400 to 700 nm": 24, "700 to 1350 nm": 18}, "mean_interband_ε2_from_800_to_2500_nm": 11}, "ground_state": {"method": "r²SCAN", "program": "dft", "energy_above_hull_meV_per_atom": 82, "magnetic_order": "none"}, "notes_on_the_results": {"notes": ["The free electrons' plasma energy is 1.19 eV (1.1 across c and 1.4 along c). The plasmon is given for light polarised along c, where the crystal conducts best. With the transitions between bands, the lowest plasmon lies at 1.31 eV, where that polarisation's ε₁ rises through zero and ε₂, with the free electrons' part, is 2.6. With such a loss a zero counts only if its width is under a fifth of its energy, and this one's width is 0.25 eV, which depends on the assumed damping. By axis, the lowest plasmons are: none under 8 eV (a zero at 2.12 eV is too damped) across c and 1.31 eV along c.", "Up to 8 eV, the mean ε₂ of the transitions between bands has local peaks of 2.6 at 3.7 eV and 3.9 at 5.4 eV. For light polarised along c, the ε₂ of the transitions between bands is already over 1 at 0.3 eV, the lowest energy that is looked at, so no onset is given. It is over 1 at the plasmon, so no clear window, in which it would stay under 1, opens there.", "At 633 nm, by axis, ε is −0.79 + 4.0i across c and 3.8 + 4.5i along c. Depending on the polarisation, it reflects 33% across c and 22% along c, a contrast of 11 points.", "Between 0.5 and 5 eV, a small sphere of it in water absorbs with its most prominent peak at 2.44 eV, where its cross-section for each volume is 30 μm² per μm³ and ε is 0.29 + 2.5i for the polarisation that absorbs most. The sphere's plasmon needs ε₁ near −3.5 and a small ε₂.", "From 1.32 eV to 2.12 eV, ε₁ is negative for one polarisation and positive for another. But to count as hyperbolic it has to be larger in size than ε₂ in both, and no such range is 0.05 eV wide. Within that stretch it comes nearest at 1.40 eV, where ε is −3.0 + 6.0i across c and 1.7 + 2.6i along c."]}, "run_times": {"this_property": ["r²SCAN single point with independent-particle optics (17 atoms, 6×6×6 k-mesh, 177 bands, k·p interpolation between the k-points): 40 s on 16 vCPUs (AMD EPYC)."]}}